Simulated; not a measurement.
{"formula": "Sr5Ca7", "space_group": "Pmm2", "property": "orbital make-up of the electronic states", "method": {"name": "r²SCAN, with Löwdin's projections of the states", "program": "our DFT code", "known_error": "In our tests on 61 crystals, our DFT code and VASP agreed within 0.05 eV on a centre and 1 point on a share nine times in ten, but another choice of orbitals often changes a share by 10 to 60% of itself, and typically moves a centre by 0.1 eV, or by 0.3 for an early metal's d and 0.7 for a metal's p."}, "notes": ["Our DFT code projects the states on free atoms' orbitals, made orthogonal by Löwdin's method, and our own script averages over energy, so counts and shares are approximate.", "Densities of states are of both spins, and are converged to about 5%, except beside narrow peaks and in dips. Those at the Fermi level are averaged over about 0.1 eV, so beside a steep edge they take in its tail.", "The rest of the states lies in shells that aren't named, such as most elements' outer s, or in no orbital, as between the atoms. Most metals' empty p shells aren't projected on, so their neighbours' counts and shares take in part of that weight.", "The empty d shells of Sr and Ca are projected on for the shares, and not for the counts.", "The d shells of Sr and Ca are wide enough to take in part of the neighbours' states, so their weight at the Fermi level can be too high."], "structure": {"cell": {"a": 4.121, "b": 12.329, "c": 11.489}, "sites": [["Sr", "1a", 0, 0, 0], ["Sr", "2g", 0, 0.336, 0.4814], ["Sr", "2h", 0.5, 0.1682, 0.7383], ["Ca", "1a", 0, 0, 0.4737], ["Ca", "1d", 0.5, 0.5, 0.2265], ["Ca", "1d", 0.5, 0.5, 0.7505], ["Ca", "2g", 0, 0.3369, 0.9948], ["Ca", "2h", 0.5, 0.1695, 0.2368]], "relaxed_in": "r²SCAN", "starting_structure": "a calculated one from the Alexandria database"}, "values": {"states_at_the_fermi_level_per_eV_per_atom": 0.39, "mean_states_per_eV_per_atom_in_ranges_from_the_fermi_level": {"−1.5 to 0 eV": 0.78, "−0.3 to 0 eV": 0.47, "0 to 0.3 eV": 1.46, "0 to 1.5 eV": 1.49}, "shares_at_the_fermi_level_percent": {"Sr 4d": 38, "Ca 3d": 31, "the rest": 30}, "states_at_the_fermi_level_per_eV_per_atom_of_its_element": {"Sr 4d": 0.36, "Ca 3d": 0.21}}, "ground_state": {"method": "r²SCAN", "program": "our DFT code", "energy_above_hull_meV_per_atom": null, "magnetic_order": "ferrimagnetic"}, "notes_on_the_results": {"notes": ["This analysis names no shell of its elements.", "Within 1.5 eV of the Fermi level the density of states, per eV and atom and averaged over about 0.1 eV, is highest (2.76) at the upper end of that range. Within 1.5 eV of the Fermi level it is lowest (0.33) at −0.05 eV.", "The remaining notes are on the crystal's structure and ground state.", "The spin density's absolute value adds up to 6.00 μB per formula unit, and the moments within atomic spheres, without their signs, to 0.06. Before it's relaxed, this state lies 30 meV per atom below the one without spin. DFT often gives a metal weak moments that the real one lacks, so this one's may not be real.", "The energy above the hull has no value, since the competing phases weren't searched for spins that no one atom holds, which could lower them too."]}, "run_times": {"this_property": ["Our DFT code, r²SCAN single point with density of states, 2 runs (12 atoms, 81 k-points, 576-point k-mesh for the density of states, spin-polarised): 13 to 20 min each on 16 vCPUs (Intel Xeon)."]}}